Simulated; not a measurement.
{"reaction": "GaMe2(OSiH3) → GaMe(OSiH3) + Me", "what": "Loss of Me from dimethyl(siloxo)gallium as a radical, in the gas", "ligands": {"Me": "methyl", "OSiH3": "siloxo"}, "about": "Each species is calculated as one uncharged molecule in vacuum, in its lowest form found, whatever its form in a real solid, liquid or vapour. Molecules are chosen to fill series, and some have never been made.", "series": ["Loss of Me from MMe2(OSiH3) as a radical, in the gas", "Loss of Me from GaMe2Z as a radical, in the gas"], "method": {"program": "The DFT code, in Gaussian basis sets, with all electrons and scalar relativity (X2C).", "structures": "Shapes, conformers and spins were searched with the learned potential OrbMol-v2. The lowest few of each spin were then relaxed in PBE0-D3(BJ), which also gave the harmonic vibrations. That used x2c-TZVPPall on C and H, and the energies' basis on other atoms.", "energies": "Single points on those structures, each with a search for lower electronic states, in x2c-TZVPPall (quadruple zeta from K on) with added diffuse functions, and with no counterpoise correction. Open shells are unrestricted, and so is a singlet where that lowers it. Each species has the spin that is lowest in ωB97M-V, which is the main method. ωB97M(2) is a double hybrid.", "CCSD(T)": "On restricted Hartree–Fock orbitals, in x2c-TZVPPall, plus MP2's change on going to x2c-QZVPPall with added diffuse functions. Hf to Hg instead have cc-pwCVTZ-PP and cc-pwCVQZ-PP, with core potentials. The valence is correlated, with any shells just under it, and the rest is frozen. It isn't extrapolated to a complete basis.", "thermal_terms": "An ideal gas at 1 bar, of rigid rotors with PBE0-D3(BJ)'s unscaled harmonic vibrations. The entropy of modes under about 100 cm⁻¹ is damped by Grimme's formula. Only one conformer counts, so entropies and free energies of floppy molecules are rough. All the methods share these terms, and the spin–orbit shift.", "charges_and_bond_orders": "Intrinsic charges and spin populations come from the DFT code's own form of intrinsic atomic orbitals, and bond orders are Wiberg–Mayer indices in similar orbitals.", "spin_orbit_coupling": "Only degenerate radicals' first-order lowering is counted, from their PBE0 orbitals, or for a free atom from the DFT code's built-in PBE atom."}, "check_against_measurements": "This reaction counts as unchecked, as the check had too few cases like it. On 36 measured main-group bond enthalpies (nearly all to H, halogens or alkyls, and none of them to Ga or In), ωB97M-V is off by a mean of 10 kJ/mol (3.1%), and passes the marks that were set beforehand.", "check_of_the_search": "Of 139 random reactions that were searched again, with 2.5 times the effort and other random starts, 0 of 263 species and 2 of 32 saddles came out over 4 kJ/mol lower. The largest fall in a barrier was 41 kJ/mol (13%). The reaction enthalpies moved by a mean of 0.1 kJ/mol (0.04%). That leaves out 1 whose repeat hadn't ended.", "products_less_reactants": {"enthalpy_at_298_K_kJ_per_mol": {"ωB97M-V": 314.1, "PBE0-D3(BJ)": 304.4, "r²SCAN-D4": 288.4, "ωB97M(2)": 317.7, "CCSD(T)": 316.9}, "agreement": "The 5 values agree on its sign. They span 29 kJ/mol, or 9% of ωB97M-V's.", "its_parts_kJ_per_mol": {"ωB97M-V electronic energy": 328.2, "spin–orbit shift": 0.0, "PBE0-D3(BJ) zero-point energy": -18.2, "heating to 298 K": 4.1}, "PBE0-D3(BJ)_entropy_at_298_K_J_per_mol_K": 149, "ωB97M-V_Gibbs_energy_at_1_bar_kJ_per_mol": {"298 K": 270, "500 K": 238, "700 K": 207}, "D3(BJ)_dispersion's_part_of_PBE0's_value_kJ_per_mol": 5.8}, "the_broken_bond_in_PBE0-D3(BJ)": {"ligand": "Me", "distances_Å": {"Ga–C": 1.947}, "bond_order": 0.88, "relaxed_force_constant_N_per_m": 240, "ligand's_intrinsic_charge_e": -0.29, "ligand's_Bader_charge_e": -0.39, "electronic_energy_to_part_the_unrelaxed_fragments_kJ_per_mol": 354, "their_relaxation_afterwards_kJ_per_mol": {"the rest": -2, "the ligand": -34}}, "ceilings_on_the_rate": {"method": "A rough ceiling, as no path was searched: the equilibrium constant, times the rate at which the two products would rejoin if every collision of hard spheres 5 Å across did so, and at most kT/h. A barrier to rejoining, a change of spin or the need to line up makes the real rate lower, perhaps by powers of ten. It's the forward rate alone, in the high-pressure limit, so a small molecule at a reactor's pressure can be far slower, and a surface far faster. The rates aren't checked against measurements, and an error of 10 kJ/mol changes one 8-fold at 300 °C. The methods share their entropies, whose error can be tenfold too, and isn't in the spread.", "200 °C": {"log10_of_the_rate_per_s": {"ωB97M-V": -16.8, "PBE0-D3(BJ)": -15.7, "r²SCAN-D4": -13.9, "ωB97M(2)": -17.2, "CCSD(T)": -17.1}, "spread_across_methods_in_powers_of_ten": 3.2, "in_ωB97M-V": {"set_by": "the products' parting", "ΔH_kJ_per_mol": 314, "log10_of_the_prefactor_of_exp(−ΔH/RT)_per_s": 17.9}}, "300 °C": {"log10_of_the_rate_per_s": {"ωB97M-V": -10.7, "PBE0-D3(BJ)": -9.8, "r²SCAN-D4": -8.4, "ωB97M(2)": -11.0, "CCSD(T)": -11.0}, "spread_across_methods_in_powers_of_ten": 2.7, "in_ωB97M-V": {"set_by": "the products' parting", "ΔH_kJ_per_mol": 314, "log10_of_the_prefactor_of_exp(−ΔH/RT)_per_s": 17.9}}, "400 °C": {"log10_of_the_rate_per_s": {"ωB97M-V": -6.5, "PBE0-D3(BJ)": -5.7, "r²SCAN-D4": -4.5, "ωB97M(2)": -6.7, "CCSD(T)": -6.7}, "spread_across_methods_in_powers_of_ten": 2.3, "in_ωB97M-V": {"set_by": "the products' parting", "ΔH_kJ_per_mol": 313, "log10_of_the_prefactor_of_exp(−ΔH/RT)_per_s": 17.8}}}, "species": [{"species": "GaMe2(OSiH3)", "name": "dimethyl(siloxo)gallium", "formula": "C2H9GaOSi", "spin": "singlet", "starts_relaxed": {"by the learned potential": 24, "by DFT, until clearly higher": 3}, "in_PBE0-D3(BJ)": {"bonds_to_the_centre": [{"ligand": "Me", "count": 2, "distances_Å": {"Ga–C": 1.941}, "bond_order": 0.89, "relaxed_force_constant_N_per_m": 246, "ligand's_intrinsic_charge_e": -0.28}, {"ligand": "OSiH3", "count": 1, "distances_Å": {"Ga–O": 1.798}, "bond_order": 0.79, "relaxed_force_constant_N_per_m": 323, "ligand's_intrinsic_charge_e": -0.49}], "angles_degrees": {"C–Ga–C": [134], "C–Ga–O": [112, 115]}, "centre's_charge_e": {"intrinsic": 1.06, "Bader": 1.49}, "dipole_moment_D": 2.42, "highest_filled_level_eV": -7.76, "orbital_gap_eV": 7.17, "zero_point_energy_kJ_per_mol": 264.2, "entropy_at_298_K_J_per_mol_K": 418, "strongest_harmonic_infrared_bands_[cm⁻¹,km/mol]": [[955, 132], [987, 304], [1021, 369], [2170, 142], [2197, 293]], "atoms_Å": "Ga 0.000 0.000 0.000; C 0.223 -0.740 -1.781; H -0.359 -1.649 -1.931; H 1.278 -0.961 -1.952; H -0.079 0.002 -2.522; C -1.040 -0.534 1.556; H -1.718 0.272 1.844; H -1.623 -1.436 1.370; H -0.373 -0.714 2.402; Si 1.273 2.585 1.388; O 0.975 1.494 0.224; H 2.738 2.707 1.622; H 0.749 3.923 1.001; H 0.634 2.204 2.683"}}, {"species": "GaMe(OSiH3)", "name": "methyl(siloxo)gallium", "formula": "CH6GaOSi", "spin": "doublet", "⟨S²⟩_in_ωB97M-V": 0.755, "starts_relaxed": {"by the learned potential": 24, "by DFT, until clearly higher": 2}, "in_PBE0-D3(BJ)": {"bonds_to_the_centre": [{"ligand": "Me", "count": 1, "distances_Å": {"Ga–C": 1.993}, "bond_order": 0.92, "relaxed_force_constant_N_per_m": 172, "ligand's_intrinsic_charge_e": -0.23}, {"ligand": "OSiH3", "count": 1, "distances_Å": {"Ga–O": 1.799}, "bond_order": 0.86, "relaxed_force_constant_N_per_m": 312, "ligand's_intrinsic_charge_e": -0.48}], "angles_degrees": {"C–Ga–O": [112]}, "centre's_charge_e": {"intrinsic": 0.7, "Bader": 1.0}, "centre's_intrinsic_spin_population": 0.68, "dipole_moment_D": 2.07, "highest_filled_level_eV": -5.81, "orbital_gap_eV": 3.07, "zero_point_energy_kJ_per_mol": 167.8, "entropy_at_298_K_J_per_mol_K": 372, "strongest_harmonic_infrared_bands_[cm⁻¹,km/mol]": [[955, 126], [979, 546], [1007, 274], [2184, 137], [2203, 284]], "atoms_Å": "Ga 0.000 0.000 0.000; C 0.322 1.725 -0.945; H -0.288 1.816 -1.840; H 1.383 1.757 -1.196; H 0.090 2.523 -0.238; Si 1.300 -1.215 2.693; O 1.006 -0.167 1.481; H 2.730 -1.625 2.682; H 0.465 -2.444 2.572; H 1.002 -0.580 4.005"}}, {"species": "Me", "name": "methyl radical", "formula": "CH3", "smiles": "[CH3]", "spin": "doublet", "⟨S²⟩_in_ωB97M-V": 0.753}], "run_times": ["search over shapes, conformers and spins, with the learned potential OrbMol-v2, 3 runs (4 to 14 atoms): 14 to 67 s each on 4 vCPUs (AMD EPYC).", "PBE0-D3(BJ) relaxations and vibrations, in the DFT code, 3 runs (4 to 14 atoms): 14 to 324 s each on 4 vCPUs (AMD EPYC, Intel Xeon).", "single points in four functionals, with PBE0's charges and bond orders, in the DFT code, 3 runs (4 to 14 atoms): 15 to 111 s each on 4 vCPUs (AMD EPYC).", "CCSD(T) in a triple-zeta basis, and MP2 in a quadruple-zeta one, in the DFT code (14 atoms): 66 s on 16 vCPUs (AMD EPYC).", "CCSD(T) in a triple-zeta basis, and MP2 in a quadruple-zeta one, in the DFT code (10 atoms): 176 s on 8 vCPUs (AMD EPYC).", "CCSD(T) in a triple-zeta basis, and MP2 in a quadruple-zeta one, in the DFT code (4 atoms): 4 s on 4 vCPUs (AMD EPYC).", "PBE0-D3(BJ) single points of the two unrelaxed fragments, in the DFT code (10 atoms): 9 s on 4 vCPUs (AMD EPYC)."]}